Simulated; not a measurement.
{"formula": "WNi9In2", "space_group": "P4/mmm", "property": "optical response and colour of a metal", "method": {"name": "r²SCAN", "program": "dft", "known_error": "In our tests on 21 metals, its reflectance near 633 nm missed the measured one by 4 percentage points in the median, but by 19 to 28 in copper, TiN and AuAl₂, and in an earlier test by 38 in VN."}, "notes": ["The spectrum is that of independent particles, without local fields or spin–orbit coupling. The free electrons' damping isn't calculated, but taken as 0.1 eV. The transitions between bands are smeared by 0.1 eV, and their lifetimes, which would smooth peaks and dips, are left out.", "A reflectance is a flat surface's at normal incidence, and the colour is that of its mirror reflection in daylight. They and ε are means over polarisations. The film is free-standing and has that mean ε, and the sunlight is AM1.5G. The sphere is far smaller than the wavelength, and a value for a range is a mean over photon energy.", "The lowest plasmon is taken as the first energy at which ε₁ rises through zero with an ε₂ under 2, or under 5 if that zero is sharp. The strongest peak of energy loss can lie far higher. Over 8 eV ε₁ often grazes zero, so the plasmon can be many eV wide, and another zero could have counted. Its energy hasn't been tested against measurement."], "structure": {"cell": {"a": 3.659, "c": 10.972}, "sites": [["W", "1a", 0, 0, 0], ["Ni", "1c", 0.5, 0.5, 0], ["Ni", "2e", 0, 0.5, 0.5], ["Ni", "2h", 0.5, 0.5, 0.3284], ["Ni", "4i", 0, 0.5, 0.1547], ["In", "2g", 0, 0, 0.3321]], "relaxed_in": "r²SCAN", "starting_structure": "a guess, made by putting other elements into a structure that a learned potential had relaxed, and scaling its cell"}, "values": {"unscreened_plasma_energy_of_free_electrons_eV": 2.2, "least_unscreened_plasma_energy_over_polarisations_eV": 1.53, "polarisation_of_plasmon_and_onset": "across c", "lowest_plasmon_eV": 14.32, "interband_onset_eV": null, "reflectance_percent": {"450 nm": 61, "550 nm": 59, "633 nm": 63, "650 nm": 65}, "permittivity_at_633_nm": {"ε1": -7.8, "ε2": 24}, "interband_ε2": {"0.5 eV": 57, "0.75 eV": 65, "1 eV": 79, "1.25 eV": 69, "1.5 eV": 43, "2 eV": 23, "3 eV": 14, "5 eV": 7.2}, "plasmonic_quality_−ε1/ε2_at_633_nm": 0.32, "colour_CIELAB": {"L*": 82, "a*": 1, "b*": -1, "C*": 2}, "sunlight_absorbed_by_an_opaque_piece_percent": 35, "daylight_through_a_10_nm_film_percent": 18, "width_of_hyperbolic_range_eV": 0.0, "absorption_of_a_small_sphere_in_water_um2_per_um3": {"400 to 700 nm": 13, "700 to 1350 nm": 2.9}, "mean_interband_ε2_from_800_to_2500_nm": 65}, "ground_state": {"method": "r²SCAN", "program": "dft", "energy_above_hull_meV_per_atom": 26, "magnetic_order": "none"}, "notes_on_the_results": {"notes": ["The free electrons' plasma energy is 2.20 eV (2.5 across c and 1.5 along c). The plasmon is given for light polarised across c, where the crystal conducts best. That polarisation's ε₁ first rises through zero at 0.21 eV, but with an ε₂ of 78 that is too damped to count as a plasmon. The lowest zero that is sharp, or has little loss, is the plasmon at 14.32 eV.", "Up to 8 eV, the mean ε₂ of the transitions between bands has a local peak of 80 at 1.0 eV. For light polarised across c, the ε₂ of the transitions between bands is already over 1 at 0.3 eV, the lowest energy that is looked at, so no onset is given. A clear window, in which it stays under 1 just above the plasmon, is looked for only where the plasmon lies under 5 eV.", "At 633 nm, depending on the polarisation, it reflects 64% across c and 62% along c, a contrast of 3 points by the unrounded values.", "The absorption of a small sphere of it in water has no strong, clear peak between 0.5 and 5 eV, but rises to 69 μm² per μm³ by 5 eV. The sphere's plasmon needs ε₁ near −3.5 and a small ε₂.", "From 2.13 eV to 2.41 eV, ε₁ is negative for one polarisation and positive for another, and that is the widest of several such stretches. But to count as hyperbolic it has to be larger in size than ε₂ in both, and no such range is 0.05 eV wide. Within that stretch it comes nearest at 2.24 eV, where ε is −5.6 + 24i across c and 2.2 + 22i along c."]}, "run_times": {"this_property": ["r²SCAN single point with independent-particle optics (12 atoms, 392 k-points, 201 bands, k·p interpolation between the k-points): 6.5 min on 4 vCPUs (Intel Xeon)."]}}